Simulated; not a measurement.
{"series": "Wet etching by water, with 4 further water molecules: Si–NHSiH₃, with OH or F on the centre", "what_changes": "the number of F groups on the centre", "about": "These values are gathered from the members' own records, and the series may have further members that aren't given here. A pair of members is compared in the methods that have both. The methods disagree on it if two put it in opposite orders, each by more than any stated margin, and it's otherwise too close to tell if one is within that margin. Signs are counted likewise. A percentage is null where the mean size is within the margin. Agreement between methods doesn't show that they're right.", "quantities": [{"quantity": "the free-energy barrier at 25 °C, in kJ/mol, as the largest rise from the separate reactants, their complex or an intermediate", "methods_and_checks": ["Each cluster is a free molecule, whose name gives the bond that breaks after a dash, or as atoms 1 and 2 of its SMILES, and one step's rate isn't a film's etch rate. The functionals' values are def2-TZVPD single points by PySCF 2.15.1, in SMD water unless another continuum is named, on B3LYP-D4's structures, which a learned potential proposed, and with B3LYP-D4's vibrations. Any CCSD(T) is Psi4 1.11's DLPNO, with MP2's correction to the basis limit and ωB97M-V's solvation. The separate reactants are the cluster alone, and the etchant with its waters, each at 1 mol/L but for water, which is pure. Every method's barrier is along the path whose top is the lowest found by ωB97M-V, though it may start from a minimum beside that path, and every method's highest free energy is on that same path, which needn't be the lowest by the other methods. These calculations missed their check against measurements. ωB97M-V's barriers are 13 kJ/mol (17%) off on average for molecules in water, and order 49 of 53 clearly different pairs rightly, but its differences are about as far off as the measured ones are large. Against films' etch rates it's 27 kJ/mol (30%) off for Si, Ge and their compounds, and 44 (54%) too low for metals' oxides. It orders only 24 of 35 clear pairs of films rightly, and wrongly makes nitride faster than silica in dilute HF, and Ge slower than Si in H₂O₂."], "members": [{"member": "Si(OH)₃–NHSiH₃", "note": "Associative.", "ωB97M-V": 87.9, "PBE0-D3(BJ)": 79.9, "r²SCAN-D4": 68.4, "LC-ωPBE-D3(BJ)": 84.2, "ωB97M-V in C-PCM": 89.9}, {"member": "SiF₃–NHSiH₃", "note": "Associative. Its record lists a doubt.", "ωB97M-V": 23.1, "PBE0-D3(BJ)": 27.1, "r²SCAN-D4": 20.7, "LC-ωPBE-D3(BJ)": 26.7, "CCSD(T)": 30.5, "ωB97M-V in C-PCM": 31.0}], "agreement": {"margin": 4.0, "all methods": {"on_each_member's_sign": {"agree": 2, "disagree": 0}, "on_each_pair's_order": {"agree": 1, "disagree": 0}}, "PBE0-D3(BJ) against ωB97M-V": {"on_each_member's_sign": {"agree": 2, "disagree": 0}, "on_each_pair's_order": {"agree": 1, "disagree": 0}, "mean_difference": -2.0, "mean_absolute_difference_as_percent_of_the_mean_size": 10.8, "mean_absolute_difference_in_changes_between_members_as_percent_of_their_mean_size": 18.5}, "r²SCAN-D4 against ωB97M-V": {"on_each_member's_sign": {"agree": 2, "disagree": 0}, "on_each_pair's_order": {"agree": 1, "disagree": 0}, "mean_difference": -11.0, "mean_absolute_difference_as_percent_of_the_mean_size": 19.7, "mean_absolute_difference_in_changes_between_members_as_percent_of_their_mean_size": 26.4}, "LC-ωPBE-D3(BJ) against ωB97M-V": {"on_each_member's_sign": {"agree": 2, "disagree": 0}, "on_each_pair's_order": {"agree": 1, "disagree": 0}, "mean_difference": -0.05, "mean_absolute_difference_as_percent_of_the_mean_size": 6.6, "mean_absolute_difference_in_changes_between_members_as_percent_of_their_mean_size": 11.3}, "ωB97M-V in C-PCM against ωB97M-V": {"on_each_member's_sign": {"agree": 2, "disagree": 0}, "on_each_pair's_order": {"agree": 1, "disagree": 0}, "mean_difference": 4.95, "mean_absolute_difference_as_percent_of_the_mean_size": 8.9, "mean_absolute_difference_in_changes_between_members_as_percent_of_their_mean_size": 9.1}}}, {"quantity": "the path's highest free energy above the separate reactants at 25 °C, in kJ/mol", "methods_and_checks": ["Each cluster is a free molecule, whose name gives the bond that breaks after a dash, or as atoms 1 and 2 of its SMILES, and one step's rate isn't a film's etch rate. The functionals' values are def2-TZVPD single points by PySCF 2.15.1, in SMD water unless another continuum is named, on B3LYP-D4's structures, which a learned potential proposed, and with B3LYP-D4's vibrations. Any CCSD(T) is Psi4 1.11's DLPNO, with MP2's correction to the basis limit and ωB97M-V's solvation. The separate reactants are the cluster alone, and the etchant with its waters, each at 1 mol/L but for water, which is pure. Every method's barrier is along the path whose top is the lowest found by ωB97M-V, though it may start from a minimum beside that path, and every method's highest free energy is on that same path, which needn't be the lowest by the other methods. These calculations missed their check against measurements. ωB97M-V's barriers are 13 kJ/mol (17%) off on average for molecules in water, and order 49 of 53 clearly different pairs rightly, but its differences are about as far off as the measured ones are large. Against films' etch rates it's 27 kJ/mol (30%) off for Si, Ge and their compounds, and 44 (54%) too low for metals' oxides. It orders only 24 of 35 clear pairs of films rightly, and wrongly makes nitride faster than silica in dilute HF, and Ge slower than Si in H₂O₂."], "members": [{"member": "Si(OH)₃–NHSiH₃", "ωB97M-V": 87.9, "PBE0-D3(BJ)": 79.9, "r²SCAN-D4": 68.4, "LC-ωPBE-D3(BJ)": 84.2, "ωB97M-V in C-PCM": 89.9}, {"member": "SiF₃–NHSiH₃", "ωB97M-V": 23.1, "PBE0-D3(BJ)": 27.1, "r²SCAN-D4": 20.7, "LC-ωPBE-D3(BJ)": 26.7, "CCSD(T)": 30.5, "ωB97M-V in C-PCM": 31.0}], "agreement": {"margin": 4.0, "all methods": {"on_each_member's_sign": {"agree": 2, "disagree": 0}, "on_each_pair's_order": {"agree": 1, "disagree": 0}}, "PBE0-D3(BJ) against ωB97M-V": {"on_each_member's_sign": {"agree": 2, "disagree": 0}, "on_each_pair's_order": {"agree": 1, "disagree": 0}, "mean_difference": -2.0, "mean_absolute_difference_as_percent_of_the_mean_size": 10.8, "mean_absolute_difference_in_changes_between_members_as_percent_of_their_mean_size": 18.5}, "r²SCAN-D4 against ωB97M-V": {"on_each_member's_sign": {"agree": 2, "disagree": 0}, "on_each_pair's_order": {"agree": 1, "disagree": 0}, "mean_difference": -11.0, "mean_absolute_difference_as_percent_of_the_mean_size": 19.7, "mean_absolute_difference_in_changes_between_members_as_percent_of_their_mean_size": 26.4}, "LC-ωPBE-D3(BJ) against ωB97M-V": {"on_each_member's_sign": {"agree": 2, "disagree": 0}, "on_each_pair's_order": {"agree": 1, "disagree": 0}, "mean_difference": -0.05, "mean_absolute_difference_as_percent_of_the_mean_size": 6.6, "mean_absolute_difference_in_changes_between_members_as_percent_of_their_mean_size": 11.3}, "ωB97M-V in C-PCM against ωB97M-V": {"on_each_member's_sign": {"agree": 2, "disagree": 0}, "on_each_pair's_order": {"agree": 1, "disagree": 0}, "mean_difference": 4.95, "mean_absolute_difference_as_percent_of_the_mean_size": 8.9, "mean_absolute_difference_in_changes_between_members_as_percent_of_their_mean_size": 9.1}}}, {"quantity": "the free energy of the whole reaction with the neutral reagent, between separate molecules with no explicit water at 25 °C, in kJ/mol", "methods_and_checks": ["Each cluster is a free molecule, whose name gives the bond that breaks after a dash, or as atoms 1 and 2 of its SMILES, and one step's rate isn't a film's etch rate. The functionals' values are def2-TZVPD single points by PySCF 2.15.1, in SMD water unless another continuum is named, on B3LYP-D4's structures, which a learned potential proposed, and with B3LYP-D4's vibrations. Any CCSD(T) is Psi4 1.11's DLPNO, with MP2's correction to the basis limit and ωB97M-V's solvation. The separate reactants are the cluster alone, and the etchant with its waters, each at 1 mol/L but for water, which is pure.", "Against eight measured equilibria, ωB97M-V's net reactions are 28 kJ/mol (109%) too favourable for the four in which HF replaces a borate's OH, and 6 (47%) off on average for the rest."], "members": [{"member": "Si(OH)₃–NHSiH₃", "ωB97M-V": -37.4, "PBE0-D3(BJ)": -35.2, "r²SCAN-D4": -40.4, "LC-ωPBE-D3(BJ)": -33.6, "CCSD(T)": -36.3, "ωB97M-V in C-PCM": -41.5}, {"member": "SiF₃–NHSiH₃", "ωB97M-V": -30.4, "PBE0-D3(BJ)": -28.5, "r²SCAN-D4": -34.3, "LC-ωPBE-D3(BJ)": -26.5, "CCSD(T)": -30.7, "ωB97M-V in C-PCM": -35.9}], "agreement": {"margin": 4.0, "all methods": {"on_each_member's_sign": {"agree": 2, "disagree": 0}, "on_each_pair's_order": {"agree": 1, "disagree": 0}}, "PBE0-D3(BJ) against ωB97M-V": {"on_each_member's_sign": {"agree": 2, "disagree": 0}, "on_each_pair's_order": {"agree": 1, "disagree": 0}, "mean_difference": 2.05, "mean_absolute_difference_as_percent_of_the_mean_size": 6.0, "mean_absolute_difference_in_changes_between_members_as_percent_of_their_mean_size": 4.3}, "r²SCAN-D4 against ωB97M-V": {"on_each_member's_sign": {"agree": 2, "disagree": 0}, "on_each_pair's_order": {"agree": 1, "disagree": 0}, "mean_difference": -3.45, "mean_absolute_difference_as_percent_of_the_mean_size": 10.2, "mean_absolute_difference_in_changes_between_members_as_percent_of_their_mean_size": 12.9}, "LC-ωPBE-D3(BJ) against ωB97M-V": {"on_each_member's_sign": {"agree": 2, "disagree": 0}, "on_each_pair's_order": {"agree": 1, "disagree": 0}, "mean_difference": 3.85, "mean_absolute_difference_as_percent_of_the_mean_size": 11.4, "mean_absolute_difference_in_changes_between_members_as_percent_of_their_mean_size": 1.4}, "CCSD(T) against ωB97M-V": {"on_each_member's_sign": {"agree": 2, "disagree": 0}, "on_each_pair's_order": {"agree": 1, "disagree": 0}, "mean_difference": 0.4, "mean_absolute_difference_as_percent_of_the_mean_size": 2.1, "mean_absolute_difference_in_changes_between_members_as_percent_of_their_mean_size": 20.0}, "ωB97M-V in C-PCM against ωB97M-V": {"on_each_member's_sign": {"agree": 2, "disagree": 0}, "on_each_pair's_order": {"agree": 1, "disagree": 0}, "mean_difference": -4.8, "mean_absolute_difference_as_percent_of_the_mean_size": 14.2, "mean_absolute_difference_in_changes_between_members_as_percent_of_their_mean_size": 20.0}}}]}